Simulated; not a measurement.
{"step": "RhCl(CO)2* + H* → Rh(CO)2* + HCl*", "face": "RhAl(110)", "about": "Part of a network of reactions for the thermal atomic layer deposition of RhAl on itself. The slab was cut from the crystal at rev-vdW-DF2's lattice (a = 2.990 Å), and is 6.4 Å thick, with its lowest 50% of atoms held and Al and Rh outermost. In rev-vdW-DF2 it had the lowest surface energy of 8 endings of 5 low-index faces that aren't polar, each in its smallest cell, at chemical potentials midway between those of the film's equilibria with its two neighbouring solids. In rev-vdW-DF2's tests of this slab with Cl, CO and an adatom, a finer k-mesh than the energies' moved an energy of adsorption by up to 0.04 eV (2.3%), a wider cell (where the site was the same) by 0.009 eV (0.5%), and more held layers by 0.06 eV (3.7%), where the percentages are of those energies' mean size.", "method": "Plane-wave PAW DFT in our DFT code. rev-vdW-DF2 made the structures and vibrations, from starts that learned potentials proposed, and r²SCAN+rVV10, optB88-vdW and RPBE are single points on those structures. optB88-vdW is close kin to rev-vdW-DF2, so their agreement shows little, and RPBE has no dispersion, so it binds large fragments too weakly. A star marks what is adsorbed. Each fragment is alone in its cell on a clean face, where a film that grows is crowded and rough. Energies are electronic, with no zero-point energy unless they say so. The slab is Al32Rh32, with its lowest 32 atoms held, in a cell of 1.01 nm² by 25 Å, with a dipole correction. Its k-mesh is 2×2 shifted for structures and 3×3 for energies, which are extrapolated from a Gaussian smearing of 0.2 eV. Each energy had a search for lower electronic states. rev-vdW-DF2's also tested for a magnet, and the other methods have spin only where it found one. Wavenumbers are with the slab held still, so by the reduced mass the stretch of a bond to one of its atoms is too low, by up to about half where that atom is much the lighter. Reactants and products are each at their lowest found, and apart, from runs that aren't among those timed here. For a metal complex that any cycle doses, a whole silane, H2, O2, O3 and N2O, that is only among the forms in which it lands from the gas. Atoms count as bonded within 1.22 times the sum of their covalent radii plus 0.1 Å, and hollows of different stacking aren't told apart.", "search": "The learned potential PET-MAD began 36 scans and 80 guesses with the bonds half made, and refined the lowest. Another learned potential climbed from 32 copies of the lowest tops. DFT tried 1 of the lowest paths, and a lower one may exist. Moves between sites and conformers are taken to be faster than the step. One calculator jumped between all these structures, which is the likely cause of any warning on its trajectory's energy.", "known_errors": ["Against 15 barriers of small molecules on Ru, Rh, Ir and NiAl, derived from measurements (three are those of functionals that match molecular beams, one of them RPBE), the mean absolute error was 0.41 eV (46% of the mean size) in rev-vdW-DF2, 0.50 (55%) in r²SCAN+rVV10, 0.35 (39%) in optB88-vdW and 0.16 (18%) in RPBE. On average rev-vdW-DF2 put the 7 from the gas 0.56 eV (77%) too low, the 5 splittings on the surface 0.29 eV (31%) too low and the 3 recombinations 0.28 eV (22%) too high. In rev-vdW-DF2, 29 differences between them of over 0.2 eV (0.87 on average) were 58% off, and 86% had the right sign. So rev-vdW-DF2 missed our pass mark (0.2 eV and 25%, with differences under 50% off and 85% right in sign). RPBE met it. Trends between faces are barely tested. No measured case had a halogen, a precursor or a large ligand, or was on Mo or a silicide.", "In all 26 whole reactions that were checked against tabulated enthalpies (of metal halides, carbonyls and RuO₄), all four methods put the way from the gaseous precursor to the film too far uphill, by a mean 1.6 to 1.9 eV a molecule (47% to 57% of the mean size). Their spread doesn't show this error, and how it's shared among the steps is unknown.", "A random 162 steps were searched again on PET-MAD alone, about three times as hard and from another seed. In rev-vdW-DF2 its top was over 0.1 eV lower (about 14% of a typical barrier) in 24, and that much higher in 11. Only 10 of the lower ones were converged saddles that lead to the products, and those were at most 0.5 eV lower.", "As a test of the program alone, VASP made r²SCAN+rVV10 single points on the same structures for 1099 steps of smaller fragments without spin. Its barriers differed from our DFT code's by a mean 0.004 eV (0.6% of their mean size), and by at most 0.03."], "outcome": "On the lowest proposed path DFT couldn't converge this step's saddle, so the barrier is only an estimate, which may be too high or too low. The top is no stationary point: DFT relaxed it with its reacting coordinates held where PET-MAD's path was highest, and with springs on any other bond within the adsorbate that was about to part. Its distances from the slab were held too, as a first relaxation slid away from that point or was otherwise unsound. ", "reaction_energy_eV": {"rev-vdW-DF2": 0.78, "r²SCAN+rVV10": 0.99, "optB88-vdW": 0.72, "RPBE": 0.43, "range": "0.56 eV, 77% of their mean size (0.27 eV without RPBE)", "signs": "agree"}, "in_rev-vdW-DF2": {"apart": {"RhCl(CO)2*": "Rh to 1 Al and 2 Rh; C to 1 Rh (×2); Cl to 1 Al and 1 Rh", "H*": "H to 1 Al and 2 Rh", "Rh(CO)2*": "Rh to 2 Al and 2 Rh; C to 1 Rh (×2)", "HCl*": "no bond to the slab"}, "at_the_top": {"bonds_to_the_slab_Å": {"Rh1–Al(s)": [2.47], "Rh1–Rh(s)": [2.61, 2.77], "C4–Rh(s)": [2.06], "Cl6–Rh(s)": [2.58]}, "own_bonds_Å": {"Rh1–C2": 1.86, "C2–O3": 1.16, "Rh1–C4": 1.96, "C4–O5": 1.18, "Cl6–H7": 1.32}, "bader_charge_e": -0.73, "bader_charges_e": {"Rh1": -0.22, "C2": 0.88, "O3": -1.1, "C4": 0.81, "O5": -1.1, "Cl6": -0.3, "H7": 0.3}, "work_function_eV": {"clean": 5.05, "with_it": 5.55}, "d_band_centre_of_the_bonded_atoms_when_clean_eV": -1.61, "largest_move_of_a_slab_atom_Å": 0.18, "wavenumbers_cm-1": "51i 34 37 56 75 86 99 139 144 168 215 345 372 394 432 470 494 523 1793 1974 2274"}}, "run_times": ["a search for a fragment's poses with the learned potential PET-MAD (70 atoms): 886 s on 16 vCPUs (AMD EPYC).", "a search for a step's saddles with the learned potential PET-MAD (71 atoms): 2,174 s on 16 vCPUs (AMD EPYC).", "rev-vdW-DF2 search for a saddle and its ends in our DFT code, with the learned potential PET-MAD choosing the steps (71 atoms): 2,978 s on 16 vCPUs (Intel Xeon).", "rev-vdW-DF2 relaxation of a slab in our DFT code (64 atoms): 21 s on 16 vCPUs (AMD EPYC).", "rev-vdW-DF2 single point on a slab in our DFT code, with a search for lower electronic states, 3 runs (64 to 71 atoms): 12 to 260 s each on 16 vCPUs (AMD EPYC, Intel Xeon).", "r²SCAN+rVV10 single point on a slab in our DFT code, with a search for lower electronic states, 2 runs (64 to 71 atoms): 72 to 116 s each on 16 vCPUs (AMD EPYC).", "optB88-vdW single point on a slab in our DFT code, with a search for lower electronic states, 2 runs (64 to 71 atoms): 21 to 166 s each on 16 vCPUs (AMD EPYC, Intel Xeon).", "RPBE single point on a slab in our DFT code, with a search for lower electronic states, 2 runs (64 to 71 atoms): 18 to 38 s each on 16 vCPUs (AMD EPYC, Intel Xeon).", "searches for saddles and their ends with a learned potential, and not DFT (71 atoms): 37 s on one shared H100.", "rev-vdW-DF2 relaxation of a held top in our DFT code, with the learned potential PET-MAD choosing the steps (71 atoms): 82 s on 16 vCPUs (AMD EPYC).", "rev-vdW-DF2 force constants of an adsorbate by finite differences in our DFT code, 2 runs (71 atoms): 229 to 394 s each on 16 vCPUs (AMD EPYC, Intel Xeon)."]}